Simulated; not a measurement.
{"formula": "La5SnSb4", "space_group": "I4/m", "property": "relaxed structure and formation energy", "method": {"name": "r²SCAN+rVV10", "program": "our DFT code"}, "notes": ["A learned potential took the relaxation's first steps, and DFT finished it. No distortion of lower symmetry was looked for, except any that an order of spins or orbitals brings, so the crystal may be unstable against one.", "The values with spin–orbit coupling rest on a further run, with no atom moved. All the others leave it out. In our tests on six compounds, our DFT code and VASP differed by 0.01 eV per atom on average in the coupling's effect on the formation energy.", "The hull is built from a list of measured and predicted phases of these elements, in the same method. Most of those were relaxed by a learned potential and then loosely by DFT, which in a few left the potential's cell as it was.", "The states at the Fermi level are averaged over about 0.1 eV.", "A label such as La1 counts that element's sites, in the structure's order.", "The formation energy is relative to double hcp La, grey Sn and rhombohedral Sb.", "Our list of phases has no other structure of this formula, so none was compared."], "values": {"formation_energy_eV_per_atom": -1.342, "energy_above_hull_meV_per_atom": 62, "cohesive_energy_eV_per_atom": 4.92, "band_gap_eV": 0.0, "states_at_fermi_level_per_eV_per_atom": 0.49, "unenhanced_sommerfeld_coefficient_mJ_per_K2_per_mol_of_atoms": 1.15, "density_g_per_cm3": 6.2, "volume_Å3_per_atom": 34.85, "magnetic_order": "none", "formation_energy_with_spin_orbit_eV_per_atom": -1.352, "band_gap_with_spin_orbit_eV": 0.0, "states_at_fermi_level_with_spin_orbit_per_eV_per_atom": 0.46, "dimensions_of_bonding": 3, "is_polar": false, "nearest_neighbours_Å": {"La–Sb": 3.24, "La–Sn": 3.26}, "neighbours": {"La1": "2 Sn at 3.26 Å and 4 Sb at 3.27 Å", "La2": "5 Sb at 3.24 to 3.28 Å and 1 Sn at 3.30 Å", "Sn": "6 La (2 at 3.26 and 4 at 3.30 Å) [octahedron]", "Sb": "6 La at 3.24 to 3.28 Å [octahedron]"}, "lowest_mixture_of_other_formulas": [{"formula": "LaSb", "space_group": "Fm-3m", "share_of_atoms": 0.8, "formation_energy_eV_per_atom": -1.52, "structure_is_from": "the Materials Project"}, {"formula": "LaSn", "space_group": "Cmcm", "share_of_atoms": 0.2, "formation_energy_eV_per_atom": -0.943, "structure_is_from": "the Materials Project"}], "energy_above_that_mixture_meV_per_atom": 62}, "structure": {"cell": {"a": 10.341, "c": 6.518}, "sites": [["La", "2a", 0, 0, 0], ["La", "8h", 0.1975, 0.3985, 0], ["Sn", "2b", 0, 0, 0.5], ["Sb", "8h", 0.0997, 0.7, 0]], "relaxed_in": "r²SCAN+rVV10", "before_relaxation": {"source": "a calculated one from the Alexandria database", "space_group": "I4/m", "cell": {"a": 10.351, "c": 6.538}, "sites": [["La", "2a", 0, 0, 0], ["La", "8h", 0.1972, 0.3983, 0], ["Sn", "2b", 0, 0, 0.5], ["Sb", "8h", 0.0999, 0.6998, 0]]}}, "notes_on_the_results": {"notes": ["No lower state came from starting with parallel or opposed spins."], "on_the_method": {"known_error": "On compounds with a large volume per atom in our tests, it missed measured formation enthalpies by 0.06 eV per atom and volumes by 1.7% on average. Its competing phases and elements may have used any of our builds. Put on one zero, their energies agreed within 0.13 meV per atom in nine of ten, but about one magnetic run in fifty ended in another state."}}, "run_times": {"relaxation_and_ground_state": ["The learned potential PET-MAD, first guess at the structure, which DFT may not use (10 atoms): 13 s on 4 vCPUs (AMD EPYC).", "Our DFT code, r²SCAN+rVV10 single point, 2 runs (10 atoms): 12 s (96 k-points, light settings) and 18 s (32 k-points, spin-polarised) on 4 vCPUs (AMD EPYC).", "Our DFT code, r²SCAN+rVV10 single point, 8 runs: from 6 s (10 atoms, 256 k-points) to 38 s (20 atoms, 96 k-points, spin-polarised, light settings) on 16 vCPUs (AMD EPYC), summing to 1.7 min.", "Our DFT code, r²SCAN+rVV10 relaxation, 2 runs (10 atoms, 4 steps): 10 s (108 k-points) and 17 s (256 k-points) on 16 vCPUs (AMD EPYC).", "Our DFT code, r²SCAN+rVV10 single point with band energies (10 atoms, 160 k-points, bands at 107 k-points): 16 s on 16 vCPUs (AMD EPYC).", "Our DFT code, r²SCAN+rVV10 single point with density of states (10 atoms, 81 k-points, 648-point k-mesh for the density of states): 14 s on 16 vCPUs (AMD EPYC).", "Our DFT code, r²SCAN+rVV10+SOC single point with density of states (10 atoms, 81 k-points, 648-point k-mesh for the density of states): 45 s on 16 vCPUs (AMD EPYC).", "Together these used 58 vCPU-minutes."]}}